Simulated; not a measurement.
{"material": "amorphous Si₈₁Al₁₂Y₇ oxynitride with 66% N", "nominal_atomic_percent": {"Al": 4.93, "N": 38.87, "O": 20.02, "Si": 33.3, "Y": 2.88}, "how_its_cells_were_made": "The learned potential PET-MAD-S 1.6 cooled 6 melts of about 101 atoms (starting temperature 3700 to 4100 K) at 82 to 90 K/ps, with its pressure corrected to DFT's, to 45% of their starting temperature, and then to 300 K in a few ps. VASP, in r²SCAN+rVV10 without spin, then relaxed each glass's atoms and volume at 0 K. Springs kept the hot anions from pairing. So fast a quench leaves more disorder than a real glass has, and the composition may really crystallise or unmix.", "cell": "Number 4 of 6. One cell's values scatter about the glass's.", "atoms_in_the_cell": {"Al": 5, "N": 40, "O": 20, "Si": 34, "Y": 3}, "structure": {"method": "A learned potential's quench, last relaxed in r²SCAN+rVV10 by our DFT code.", "cubic_cell_side_angstrom": 10.588, "positions_angstrom": {"Al": [[0.11, 6.01, 4.45], [2.48, 2.99, 7.3], [2.86, 9.33, 9.52], [2.22, 2.0, 2.61], [5.12, 0.86, 3.57]], "N": [[3.86, 7.0, 6.7], [6.16, 8.47, 6.59], [7.41, 5.96, 8.78], [8.66, 5.76, 1.27], [2.18, 3.96, 0.13], [6.42, 5.09, 3.01], [0.65, 1.68, 3.48], [4.44, 4.44, 5.19], [9.11, 10.03, 9.79], [10.46, 2.32, 10.57], [6.69, 5.75, 5.84], [8.65, 7.06, 6.46], [8.41, 3.82, 9.88], [10.26, 0.06, 1.53], [6.82, 8.32, 4.17], [5.73, 0.29, 5.23], [4.6, 2.37, 10.0], [9.2, 4.93, 3.99], [2.27, 8.47, 2.05], [8.71, 1.55, 8.06], [2.42, 4.78, 7.22], [8.44, 3.15, 2.07], [2.31, 1.33, 0.9], [6.13, 5.43, 0.24], [10.14, 9.5, 7.02], [4.06, 2.22, 7.27], [7.67, 9.24, 1.46], [8.63, 0.79, 3.86], [10.33, 8.08, 0.74], [1.79, 7.08, 4.56], [10.23, 7.26, 3.23], [4.86, 4.78, 8.22], [3.6, 1.78, 3.93], [5.09, 9.91, 2.55], [1.09, 6.04, 1.27], [2.36, 3.88, 2.96], [1.19, 10.25, 9.57], [7.38, 3.15, 4.77], [5.26, 7.56, 1.93], [0.43, 9.66, 4.17]], "O": [[4.02, 9.54, 0.25], [8.51, 4.21, 7.04], [0.71, 6.9, 7.1], [1.18, 0.85, 6.1], [2.27, 7.73, 9.92], [4.03, 8.85, 4.87], [6.51, 0.05, 9.06], [6.55, 2.87, 8.0], [6.29, 1.73, 2.6], [5.15, 7.38, 9.04], [2.09, 9.13, 6.27], [9.99, 7.89, 8.86], [7.81, 1.44, 0.13], [0.23, 4.56, 8.63], [0.01, 4.89, 5.92], [1.97, 3.05, 5.49], [1.86, 2.45, 8.9], [9.86, 2.53, 5.68], [3.93, 9.43, 8.03], [3.84, 5.49, 1.59]], "Si": [[9.2, 9.41, 0.83], [2.9, 7.83, 5.57], [2.33, 4.88, 1.58], [9.94, 7.79, 7.26], [0.88, 5.31, 7.29], [6.14, 4.56, 4.67], [10.17, 0.36, 3.22], [9.03, 3.91, 5.32], [0.75, 0.77, 0.34], [8.16, 4.77, 2.62], [7.8, 5.33, 10.38], [0.71, 9.87, 5.83], [3.97, 5.29, 6.8], [10.39, 9.52, 8.87], [7.15, 7.42, 5.58], [5.7, 5.87, 9.23], [3.99, 8.79, 1.76], [4.99, 3.01, 8.44], [1.1, 8.19, 3.41], [0.71, 2.07, 5.07], [6.47, 8.71, 2.47], [8.11, 3.08, 8.35], [8.86, 2.66, 0.49], [5.65, 9.21, 5.08], [0.83, 3.52, 9.76], [7.79, 5.73, 7.17], [1.44, 7.65, 0.69], [8.01, 0.57, 9.27], [7.73, 2.11, 3.26], [2.99, 2.47, 10.38], [5.4, 5.88, 1.74], [3.28, 3.44, 4.33], [4.84, 8.11, 7.64], [10.08, 6.67, 1.65]], "Y": [[3.66, 0.42, 6.22], [5.72, 0.52, 0.46], [7.78, 0.94, 6.0]]}}, "density": {"method": "The volume that VASP's r²SCAN+rVV10 gave after the learned potential's quench.", "known_error": "It was 4% from the measured density (root mean square) in 45 oxide glasses and dense films.", "g_per_cm3": 3.13}, "thermal_conductivity": {"method": "Calculated by the harmonic theory of Allen and Feldman, in r²SCAN+rVV10 without spin, by our plane-wave PAW DFT code. That relaxed the cell's atoms again at its volume, to 0.003 eV/Å, and found its force constants by perturbation theory, at 500 eV and Γ. They were interpolated to 4×4×4 wavevectors, with the long-ranged forces of the Born charges. A mode's diffusivity sums its couplings to the others by the heat flux, and we gave that sum's delta function a Gaussian's standard deviation of 1.7 meV, which is four spacings of the lower half of the modes. The modes have Bose–Einstein statistics, and the structure is frozen at every temperature. Anharmonicity, the long free paths of sound waves, any electrons' heat and a film's interfaces are left out.", "known_error": "It usually reads low, and it failed its check on films. For about 55 bulk oxide glasses at room temperature, it gave a median 0.8 of the measured value, and 0.65 to 1.1 for eight in ten. About a quarter of those were measured as diffusivities, which we multiplied by our own heat capacities. For 19 oxide and nitride films the median was 0.8 too, but that range was 0.5 to 1.6, and it predicted the changes between one laboratory's films no better than assuming none. In–Zn and In–Ga–Zn oxides read 0.45 to 0.75, and no oxide of Hf or Zr could be checked. Other temperatures are nearly unchecked, and the cold values can be much lower still, as Si₃N₄'s was at 100 K.", "cautions": ["Some of these results are doubtful; see the notes after them."], "at_300_k_w_per_m_k": 1.18, "along_x_y_and_z_at_300_k_w_per_m_k": [1.24, 1.12, 1.16], "by_temperature_w_per_m_k": {"100 K": 0.442, "150 K": 0.706, "200 K": 0.909, "250 K": 1.06, "300 K": 1.18, "400 K": 1.33, "500 K": 1.42, "600 K": 1.48}, "notes_on_the_results": {"cautions": ["In this cell, halving or doubling the Gaussian changes the value at 100 K by 10%."]}}, "dielectric_response": {"method": "Perturbation theory in r²SCAN+rVV10 by our DFT code, on a shifted 2×2×2 mesh, with the ions' part from the harmonic modes at Γ. One soft mode can dominate that part in a cell.", "known_error": "These weren't themselves checked against measurements. In 356 oxide cells both constants were a median 2% above those of a method in VASP, whose static constant erred by about 25% against measured oxides. That one was 1.6 to 1.8 times too high for five of nine films with much La or Zr, and only 0.4 to 0.6 of the four highest measured constants, those of Nb₂O₅, SrTa₂O₆, LaLuO₃ and a bismuth borate.", "electronic_dielectric_constant": 3.66, "static_dielectric_constant": 8.24, "mean_born_charges_e": {"Al": 2.69, "N": -2.36, "O": -2.0, "Si": 3.23, "Y": 3.7}}, "run_times": ["r²SCAN+rVV10 relaxation, perturbation theory with a field and Allen–Feldman sums in our DFT code (102 atoms): 397 s on 16 vCPUs (AMD EPYC)."]}